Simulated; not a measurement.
{"formula": "ZnNiCoF6", "space_group": "P-31c", "property": "refractive index and optical absorption", "method": {"name": "r²SCAN+U by independent particles, moved to HSE06's gap, without excitons, local fields, phonons or spin–orbit coupling", "program": "dft", "known_error": "We have no test on magnets, and in our tests on 54 other crystals with direct gaps over 1.2 eV, it missed the refractive index measured below the gap by 3% on average."}, "notes": ["In a magnet one shift for all transitions is crude, and those within an ion's own shell, which colour many such crystals, are missing.", "The onsets share the error of HSE06's gap. In our tests on 44 magnetic insulators of 3d metals, HSE06 missed the measured gap, mostly an edge of absorption, by 0.7 eV on average, and was usually too wide.", "The remaining notes are on the crystal's structure and ground state.", "In our tests on five chlorides and bromides, the gap in r²SCAN with a U was up to 1.5 eV too narrow. We have tested no fluoride, whose gap may be several eV too narrow.", "r²SCAN+U can choose the wrong magnetic order, or give one to a crystal that really has none."], "structure": {"cell": {"a": 5.154, "c": 8.751}, "sites": [["Zn", "2c", "1/3", "2/3", 0.25], ["Ni", "2b", 0, 0, 0], ["Co", "2d", "2/3", "1/3", 0.25], ["F", "12i", -0.0026, 0.3284, 0.6273]], "relaxed_in": "r²SCAN+U (U = 2.4 eV on Ni and 2.3 eV on Co)", "starting_structure": "a calculated one from the Alexandria database"}, "values": {"refractive_index_at_long_wavelengths": 1.56, "electronic_permittivity": 2.43, "refractive_index_at_589_nm": 1.57, "refractive_index_at_589_nm_by_polarisation": {"across c": 1.58, "along c": 1.55}, "birefringence_at_long_wavelengths": 0.03, "birefringence_at_589_nm": 0.031, "abbe_number": 64, "onset_of_direct_absorption_at_1_per_μm_eV": 5.97, "onset_above_band_gap_eV": 1.05, "onset_of_direct_absorption_at_10_per_μm_eV": 6.17, "direct_absorption_at_589_nm_per_μm": 0, "efficiency_of_an_ideal_solar_cell_0.5_μm_thick_by_direct_absorption_percent": 0.0}, "ground_state": {"method": "r²SCAN+U", "program": "dft", "energy_above_hull_meV_per_atom": 36, "magnetic_order": "ferrimagnetic"}, "notes_on_the_results": {"notes": ["Every transition is moved up by 1.00 eV, which makes the least direct gap 4.96 eV, as in HSE06. The band gap in HSE06 is 4.93 eV, and without a phonon or the flip of a spin nothing is absorbed between the two.", "The transition across r²SCAN+U's least direct gap, at Γ, is forbidden or nearly so: its Kane energy 2|p|²/m is under 0.01 eV. The first transition at that point whose mean Kane energy is 1 eV or more lies 2.30 eV higher.", "Direct absorption that is under 1 per μm, but can still matter in a thick piece, begins at the least direct gap of 4.96 eV.", "The polarisations' onsets lie close together: their spread, from where one reaches 1 per μm to where all do, is 0.05 eV.", "Up to 12 eV, the mean ε₂, smoothed, has 5 peaks, of which the lowest in energy and the most prominent are 0.60 at 6.3 eV, 0.91 at 7.3 eV, 1.4 at 8.2 eV and 1.6 at 9.3 eV."]}, "run_times": {"this_property": ["HSE06 single point with band energies (18 atoms, 48 k-points, bands at 2 k-points, spin-polarised): 55 s on 16 vCPUs (AMD EPYC).", "r²SCAN+U single point with independent-particle optics, 2 runs (18 atoms, 245 k-points, spin-polarised): 33 s (1 k-point for the optics, 49 empty bands) and 7.5 min (68 empty bands) on 16 vCPUs (AMD EPYC).", "Together these used 2.4 vCPU-hours."]}}